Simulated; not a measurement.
{"formula": "ScTiCu4Zn2", "space_group": "P4/mmm", "property": "Bader charges", "method": {"name": "r²SCAN, with Bader's analysis of the density", "program": "our DFT code", "known_error": "In our tests on over 100 crystals, our DFT code's and VASP's mean charges of an element differed by 0.01 e in the median, and by about 0.3 e at most, in perchlorates, where our DFT code's match a calculation with all the electrons."}, "notes": ["Sites are numbered by element in the order of the structure's list, and are given only where an element's atoms differ by 0.05 e or more.", "A Bader charge is not an oxidation state: in a salt it's usually smaller, and in an alloy it also counts how the atoms share the space.", "Our own script averages the atoms' charges, and gives any maximum of the density on a bond between two like atoms of a non-metal or metalloid to those atoms.", "Electrons between the atoms, as in an electride, count as an atom's unless the density has a maximum there."], "structure": {"cell": {"a": 4.28, "c": 5.989}, "sites": [["Sc", "1a", 0, 0, 0], ["Ti", "1d", 0.5, 0.5, 0.5], ["Cu", "4i", 0, 0.5, 0.2662], ["Zn", "1b", 0, 0, 0.5], ["Zn", "1c", 0.5, 0.5, 0]], "relaxed_in": "r²SCAN", "starting_structure": "a calculated one from the Open Quantum Materials Database"}, "values": {"mean_charges_e": {"Sc": 1.54, "Ti": 1.37, "Cu": -0.66, "Zn": -0.14}, "charges_of_unlike_sites_e": {"Zn1": -0.07, "Zn2": -0.2}, "mean_basin_volumes_Å3": {"Sc": 10.4, "Ti": 10.1, "Cu": 15.2, "Zn": 14.2}}, "ground_state": {"method": "r²SCAN", "program": "our DFT code", "energy_above_hull_meV_per_atom": 11, "magnetic_order": "none"}, "run_times": {"this_property": ["Our DFT code, r²SCAN single point with Bader charges (8 atoms, 768 k-points): 29 s on 4 vCPUs (AMD EPYC)."]}}